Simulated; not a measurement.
{"formula": "Zr5Pd9P7", "space_group": "Amm2", "property": "surface energy and work function", "of": {"face": "(0 1 1)", "terminations": ["Pd, with P at 0.38 Å and Pd at 0.63 Å beneath it as cut", "P, with Pd at 0.69 Å beneath it as cut"]}, "method": {"name": "r²SCAN on a slab", "program": "dft", "known_error": "In our r²SCAN tests, work functions were 0.2 eV too low on average and up to 0.7 (37 faces of 16 crystals), and five elements' mean surface energies within 21% of measurement; compounds' are untested."}, "notes": ["The surface stress is rough: in our test on one face of a metal, it went from 0.8 to 1.9 N/m with the mesh and the thickness.", "The cut breaks 15.3 Zr–Pd (3.00 to 3.21 Å), 11.5 Pd–P (2.40 to 2.54 Å), 9.6 Pd–Pd (2.87 to 2.99 Å), 7.7 Zr–P (2.60 to 2.70 Å) and 1.9 Zr–Zr (3.45 Å) bonds per nm², besides 3.8 Pd–P (3.20 Å) contacts, for the two new faces together.", "The slab's two sides differ, so its energy and stress are their means, and any pair of numbers is in the order of the terminations.", "The slab is bare and stoichiometric. A learned potential (PET-OMat) chose its cut and starting positions, from which r²SCAN relaxed it, with its middle held. A reconstruction may have been missed, and no other thickness was tried."], "caution": "Some of these results are doubtful; see the notes after them.", "structure": {"cell": {"a": 3.829, "b": 26.478, "c": 6.519}, "sites": [["Zr", "2a", 0, 0, 0], ["Zr", "4d", 0, 0.0888, 0.384], ["Zr", "4e", 0.5, 0.2287, 0.7895], ["Pd", "2b", 0.5, 0, 0.3557], ["Pd", "4d", 0, 0.1393, 0.8316], ["Pd", "4d", 0, 0.1968, 0.459], ["Pd", "4e", 0.5, 0.0586, 0.7331], ["Pd", "4e", 0.5, 0.1581, 0.1754], ["P", "2a", 0, 0, 0.6012], ["P", "4d", 0, 0.214, 0.0758], ["P", "4e", 0.5, 0.0682, 0.0986], ["P", "4e", 0.5, 0.144, 0.5872]], "relaxed_in": "r²SCAN", "starting_structure": "a measured one from the Crystallography Open Database", "slab": {"atoms": 42, "thickness_A": 12.7, "surface_cell": {"a": 3.83, "b": 13.63, "gamma": 90.0}}}, "values": {"mean_surface_energy_J_per_m2": 1.55, "work_function_eV": [4.72, 4.02], "mean_tensile_surface_stress_averaged_over_directions_N_per_m": 1.6, "outer_atoms_move_out_from_slab_middle_A": [{"Pd": -0.26}, {"P": -0.14}]}, "ground_state": {"method": "r²SCAN", "program": "dft", "energy_above_hull_meV_per_atom": 0, "magnetic_order": "none"}, "notes_on_the_results": {"notes": ["Relaxing forms new Pd–P bonds of 2.37 Å in place of severed ones.", "It moves Pd atoms by up to 1.1 Å, so the values are of a face that has rearranged, and may no longer end as it was cut.", "Another cut of this face gives 1.52 J/m², as the mean of its two sides.", "Another cut of this face gives 1.49 J/m², as the mean of its two sides."]}, "run_times": {"this_property": ["The learned potential PET-OMat, first guess at the structure, which DFT may not use (21 atoms): 9 s on 4 vCPUs (AMD EPYC).", "The learned potential PET-OMat, screening and relaxations of candidate slabs, 3 runs (at most 112 atoms): from 1.7 min (1 face) to 6.7 min (14 faces) on 16 vCPUs (AMD EPYC), summing to 12 min.", "r²SCAN relaxation in a fixed cell, 6 runs (cell with vacuum): from 37 s (21 atoms, 60 k-points, 6 steps) to 4.3 min (105 atoms, 16 k-points, 6 steps) on 16 vCPUs (AMD EPYC), summing to 13 min.", "r²SCAN single point, 11 runs: from 36 s (21 atoms, 135 k-points, cell with vacuum) to 4.8 min (105 atoms, 36 k-points, cell with vacuum) on 16 vCPUs (AMD EPYC), summing to 20 min.", "Together these used 12 vCPU-hours.", "These runs were for 6 cuts of its faces together."]}}